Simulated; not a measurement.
{"formula": "Mg4RuPtGe2", "space_group": "P-6m2", "property": "Bader charges", "method": {"name": "r²SCAN, with Bader's analysis of the density", "program": "our DFT code", "known_error": "In our tests on over 100 crystals, our DFT code's and VASP's mean charges of an element differed by 0.01 e in the median, and by about 0.3 e at most, in perchlorates, where our DFT code's match a calculation with all the electrons."}, "notes": ["Sites are numbered by element in the order of the structure's list, and are given only where an element's atoms differ by 0.05 e or more.", "A Bader charge is not an oxidation state: in a salt it's usually smaller, and in an alloy it also counts how the atoms share the space.", "Our own script averages the atoms' charges, and gives any maximum of the density on a bond between two like atoms of a non-metal or metalloid to those atoms.", "Electrons between the atoms, as in an electride, count as an atom's unless the density has a maximum there.", "The values leave out spin–orbit coupling."], "values": {"mean_charges_e": {"Mg": 1.53, "Ru": -2.64, "Pt": -2.59, "Ge": -0.45}, "charges_of_unlike_sites_e": {"Ge1": -0.65, "Ge2": -0.26}, "mean_basin_volumes_Å3": {"Mg": 6.6, "Ru": 35.4, "Pt": 34.4, "Ge": 22.2}}, "structure": {"cell": {"a": 4.291, "c": 8.813}, "sites": [["Mg", "2g", 0, 0, 0.3302], ["Mg", "2h", "1/3", "2/3", 0.1648], ["Ru", "1a", 0, 0, 0], ["Pt", "1d", "1/3", "2/3", 0.5], ["Ge", "1e", "2/3", "1/3", 0], ["Ge", "1f", "2/3", "1/3", 0.5]], "relaxed_in": "r²SCAN", "starting_structure": "a calculated one from the Open Quantum Materials Database"}, "ground_state": {"method": "r²SCAN", "program": "our DFT code", "energy_above_hull_meV_per_atom": 44, "magnetic_order": "none"}, "run_times": {"this_property": ["Our DFT code, r²SCAN single point with Bader charges (8 atoms, 864 k-points): 17 s on 4 vCPUs (AMD EPYC)."]}}